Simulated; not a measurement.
{"formula": "La2TaIr4Ge3", "space_group": "P-4m2", "property": "plasma frequency and Fermi velocity", "method": {"name": "r²SCAN", "program": "The DFT code and BoltzTraP2 26.3.1", "known_error": "In our tests on 28 metals, its plasma frequencies missed the measured ones by 13% in the median and were mostly too high, most of all in the magnets Fe and FeSn, at 1.7 and 2.6 times the measured."}, "notes": ["BoltzTraP2 interpolated the bands from 115 irreducible k-points. The sums over the Fermi surface are at 300 K, without spin–orbit coupling. The plasma frequency is Drude's, unscreened. All electrons are taken to have one mean free path λ, which isn't calculated. Correlations that make electrons heavier are left out."], "structure": {"cell": {"a": 4.241, "c": 10.606}, "sites": [["La", "2g", 0, 0.5, 0.2573], ["Ta", "1a", 0, 0, 0], ["Ir", "1c", 0.5, 0.5, 0.5], ["Ir", "1d", 0, 0, 0.5], ["Ir", "2g", 0, 0.5, 0.8634], ["Ge", "1b", 0.5, 0.5, 0], ["Ge", "2g", 0, 0.5, 0.6261]], "relaxed_in": "r²SCAN", "starting_structure": "a calculated one from the Alexandria database"}, "values": {"plasma_frequency_eV": 2.2, "rms_fermi_velocity_1e5_m_per_s": 2.31, "resistivity_times_mean_free_path_1e-16_ohm_m2": 29.3, "lowest_plasma_frequency_eV": 1.1, "highest_plasma_frequency_eV": 2.58, "resistivity_times_mean_free_path_along_best_axis_1e-16_ohm_m2": 22.5, "resistivity_times_mean_free_path_along_worst_axis_1e-16_ohm_m2": 73.3}, "ground_state": {"method": "r²SCAN", "program": "dft", "energy_above_hull_meV_per_atom": 21, "magnetic_order": "none"}, "notes_on_the_results": {"notes": ["The plasma frequency is 2.58 eV in the ab plane and 1.10 along c, with a root mean square of 2.20. On their own k-mesh, these sums have 0.66 states per eV and atom at the Fermi level.", "The resistivity times λ is 22.5 × 10⁻¹⁶ Ω m² in the ab plane and 73.3 along c, with a harmonic mean of 29.3."]}, "run_times": {"this_property": ["r²SCAN single point with band energies (10 atoms, 256 k-points, bands at 50 k-points): 25 s on 4 vCPUs (AMD EPYC).", "r²SCAN single point with band energies, 2 runs (10 atoms, 256 k-points): 15 s (bands at 115 k-points) and 22 s (bands at 320 k-points) on 16 vCPUs (AMD EPYC).", "BoltzTraP2, band interpolation and Boltzmann transport, 2 runs (10 atoms, 6 bands): 4 s (50 irreducible k-points) and 4 s (115 irreducible k-points) on 4 vCPUs (AMD EPYC).", "Together these used 12 vCPU-minutes."]}}